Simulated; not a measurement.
{"material": "amorphous SiO₂/largely crystalline HfO₂ with an oxide layer of 75% Ta and 25% Gd", "family": "dipole layers between amorphous silica and largely crystalline hafnia", "design": {"dopant": "Gd", "codopant": "Ta", "share": 75}, "added_cations_1e14_per_cm2": {"Gd": 1.81, "Ta": 5.44}, "method": "Learned potentials made this structure. NEP89 quenched the two films, and PET-MAD relaxed them, and then, with every mass set to 25 u, melted the middle of the stack at 5000 K, held it at 3200 K for 4.5 ps, cooled it to 1400 K in 9 ps and then to 100 K, and relaxed it. r²SCAN in VASP at 420 eV (PAW, Γ point, dipole correction) then relaxed it for up to 12 steps, towards 0.12 eV/Å. Atoms tagged 0 stayed where the potentials put them, and those tagged 2 moved as one body. A threshold shift is the vacuum step of a blank, which is the same stack with a layer of HfO₂, less this stack's. The learned potential is poor for open 4f shells, so it melted Y in place of Gd, and only the DFT relaxation tells the two apart. There Gd is trivalent, with its 4f electrons held in the core, so their levels are left out of the gap. Our DFT code has no PAW file of Eu, Gd or Yb with 4f in the core, so VASP calculated these cells. The undoped ones are our DFT code's.", "check_against_measurements": "This method missed its check: for six elements, differences between mean shifts were 0.32 V off, where 0.25 was allowed and predicting no change gives 0.44. That supports a large change's direction, and not its size. The other quantities are unchecked. Measured with Gd alone, in other stacks: about −0.35 V from a cap of unknown dose, though +0.11 V without the gate's silicon overlayer (Caraveo-Frescas et al., Applied Physics Letters, 2012).", "limits": "There is no silicon channel, gate metal or fixed charge, and the layer was put at the interface by hand. The potentials have no explicit long-range electrostatics. PET-MAD's energies favour large dipoles more than r²SCAN's do, so it probably exaggerates differences between layers. The slab's free faces can set its gap. The melt's height is fixed by an assumed volume for each oxide, which the added thickness mostly repeats.", "note": "This is one small glass. Its step scatters from glass to glass by 0.6 to 1.2 V, depending on the layer, so only the mean of many is a prediction. A state's shares are of its weight inside VASP's PAW spheres, and another division would give other shares.", "zero_of_the_shifts": "The blank only adds HfO₂ to HfO₂, which should shift nothing, yet its vacuum step lies 0.26 ± 0.05 V from that of the stack with no layer, for an unknown cause. So the zero of these shifts is unsure by about that much, and those from the blank were mostly more negative than the measured ones. This layer's mean shift is negative from the blank and positive from the stack with no layer, so the calculation doesn't show which way it moves a threshold.", "threshold_shift_of_all_cells_V": {"mean": -0.2, "standard_error": 0.069, "cells": 125, "mean_from_the_stack_with_no_layer": 0.067}, "r2SCAN": {"vacuum_step_hafnia_less_silica_eV": -0.621, "slab_gap_eV": 3.144, "highest_filled_state_shares": {"O": 0.94, "Si": 0.0, "Hf": 0.06, "Ta": 0.0, "Gd": 0.0}, "lowest_empty_state_shares": {"O": 0.15, "Si": 0.02, "Hf": 0.03, "Ta": 0.79, "Gd": 0.01}, "threshold_shift_V": -1.284, "largest_force_left_eV_per_angstrom": 0.092, "dopants": {"Gd": {"effective_coordination_number": 5.33, "oxygen_bond_angstrom": 2.315, "share_of_its_oxygens_on_Si": 0.3, "share_of_its_oxygens_on_Hf": 0.7}, "Ta": {"effective_coordination_number": 4.78, "oxygen_bond_angstrom": 1.939, "share_of_its_oxygens_on_Si": 0.32, "share_of_its_oxygens_on_Hf": 0.64}}, "Si_O_Si_bridges": 42, "oxygens_on_one_Si": 12, "O_O_bonds": 0}, "structure_from_the_learned_potentials": {"cell_angstrom": [10.5, 10.5, 30.0], "elements": "O O O O O Si O Si O O O O Si O Si O Si O Si O O O O Si O Si Si Si O Si O O O Si O Si Si O Si Si O O Si O O Si O Si O O O O O O O Si Si O O O O Si O O O O O O Si O O Si O Hf O O O O Hf Hf O O Hf O O Hf O O Hf O Hf O O O O O Hf O Hf O O O O O O O Hf O O O Hf Hf Hf O O Hf O Hf Hf O O O Hf Hf Hf O O O O O O Hf Hf Hf O O Hf O O O O O O Hf O Ta O O O O Gd Ta O Ta Ta O O O O Ta O O O O O Gd O O O Ta", "tags": "00010111010101100110000000010110111000000010110111001100010111111011110112222121121122112121222212112222122121122112121222111122211211121111121211111111111111111111111111", "positions_angstrom": [[1.98, 3.914, 8.092], [7.871, 2.614, 8.209], [5.545, 5.747, 6.713], [4.012, 7.695, 9.77], [4.013, 0.08, 6.133], [10.336, 2.161, 10.425], [5.488, 5.597, 10.626], [0.531, 4.677, 11.728], [9.98, 6.447, 5.332], [6.508, 3.222, 10.325], [4.756, 4.007, 8.481], [5.593, 0.584, 12.022], [0.583, 4.335, 8.821], [7.837, 9.215, 14.342], [3.359, 8.228, 11.21], [0.914, 9.46, 9.071], [7.845, 2.907, 6.594], [0.14, 3.111, 11.692], [2.007, 0.011, 9.676], [8.814, 4.104, 6.073], [8.344, 1.584, 5.759], [6.611, 7.559, 8.39], [1.002, 4.284, 5.678], [5.262, 9.753, 6.749], [1.362, 9.98, 6.557], [8.335, 0.04, 6.281], [10.143, 5.045, 6.172], [1.205, 8.346, 13.405], [5.351, 8.254, 6.126], [8.909, 9.886, 13.3], [7.097, 6.59, 12.512], [2.798, 0.661, 8.385], [9.786, 5.565, 12.266], [6.692, 10.311, 11.109], [5.497, 2.666, 13.738], [9.176, 7.733, 5.97], [5.084, 4.227, 6.912], [10.095, 8.07, 7.267], [2.203, 3.553, 6.503], [0.196, 9.522, 7.622], [6.27, 3.27, 6.344], [4.989, 9.603, 8.336], [4.983, 1.142, 13.395], [9.394, 0.018, 7.536], [6.783, 0.671, 9.744], [5.146, 4.079, 10.091], [2.123, 1.965, 6.198], [5.538, 6.327, 12.092], [10.192, 8.926, 13.036], [4.016, 3.528, 11.17], [6.756, 10.362, 6.62], [8.835, 9.25, 5.352], [4.565, 7.657, 12.206], [6.216, 8.86, 10.598], [10.26, 2.956, 8.994], [2.582, 0.539, 6.786], [6.294, 7.138, 6.843], [2.993, 9.794, 10.767], [7.734, 7.048, 6.162], [9.415, 0.727, 14.074], [8.791, 1.786, 10.592], [8.401, 5.776, 13.175], [1.83, 4.658, 12.741], [1.995, 7.809, 12.039], [1.044, 1.092, 10.427], [10.331, 5.324, 7.774], [4.78, 5.256, 13.106], [0.893, 5.106, 10.209], [7.491, 2.117, 9.675], [5.031, 10.404, 14.444], [3.7, 4.014, 6.095], [5.447, 8.364, 9.265], [7.544, 4.964, 16.608], [1.777, 7.334, 23.141], [5.274, 0.651, 24.668], [0.026, 0.964, 22.842], [5.273, 3.458, 24.606], [5.226, 2.085, 21.002], [8.777, 2.084, 23.136], [3.804, 3.45, 20.565], [7.535, 1.81, 15.738], [1.774, 0.651, 24.664], [0.856, 4.903, 21.051], [2.962, 3.972, 14.877], [5.278, 8.711, 24.614], [5.277, 7.335, 23.145], [7.326, 7.794, 16.457], [7.02, 1.028, 18.878], [3.527, 10.0, 24.24], [2.672, 9.791, 16.541], [0.028, 10.002, 24.238], [3.369, 1.61, 13.421], [3.526, 0.965, 22.848], [8.777, 5.899, 24.666], [5.272, 5.897, 24.668], [7.03, 8.743, 22.663], [1.152, 2.736, 18.755], [0.026, 6.217, 22.846], [9.073, 0.707, 19.085], [0.084, 4.426, 19.372], [1.775, 5.898, 24.662], [3.526, 6.218, 22.846], [1.773, 3.458, 24.601], [7.026, 6.219, 22.853], [3.169, 2.888, 18.748], [3.52, 3.488, 22.651], [0.024, 4.747, 24.23], [8.876, 6.716, 18.511], [0.026, 8.738, 22.66], [9.652, 2.492, 17.906], [9.194, 4.612, 17.703], [3.522, 4.748, 24.232], [5.275, 2.084, 23.139], [8.69, 6.968, 21.048], [1.631, 3.738, 17.028], [7.028, 10.001, 24.244], [8.644, 1.973, 20.676], [1.775, 2.083, 23.132], [6.87, 2.805, 20.044], [1.779, 8.709, 24.61], [8.775, 3.46, 24.605], [0.021, 3.489, 22.648], [5.887, 6.21, 16.745], [3.701, 3.732, 16.886], [2.143, 9.677, 18.427], [0.856, 0.73, 19.001], [7.024, 3.492, 22.653], [7.026, 0.969, 22.854], [8.778, 8.71, 24.618], [1.039, 7.256, 14.581], [5.48, 4.604, 20.371], [7.024, 4.749, 24.237], [7.006, 6.125, 20.3], [4.079, 6.603, 19.56], [6.038, 6.786, 18.671], [8.781, 0.652, 24.665], [7.014, 3.604, 15.076], [2.779, 5.26, 20.434], [5.354, 7.128, 21.03], [9.266, 0.088, 17.029], [0.864, 6.926, 20.605], [3.535, 8.742, 22.658], [7.867, 4.456, 19.405], [8.777, 7.337, 23.146], [8.923, 6.46, 14.507], [3.649, 3.776, 13.106], [3.928, 0.302, 18.859], [4.039, 5.606, 17.694], [3.092, 8.203, 19.253], [5.07, 7.552, 15.395], [9.568, 7.689, 16.172], [9.434, 1.544, 15.827], [9.197, 9.454, 19.955], [6.246, 8.982, 15.412], [5.24, 1.037, 17.852], [8.063, 10.124, 11.947], [4.011, 1.649, 16.347], [2.033, 9.68, 13.931], [5.932, 10.049, 16.902], [9.934, 7.756, 19.657], [7.794, 4.299, 13.442], [5.322, 4.469, 15.762], [0.488, 8.471, 18.158], [9.556, 3.505, 15.592], [1.063, 1.362, 15.557], [0.86, 4.914, 15.095], [10.444, 5.834, 16.771], [5.588, 2.912, 18.148], [1.721, 2.923, 20.851], [2.622, 0.516, 15.137]]}, "structure_after_r2SCAN": {"cell_angstrom": [10.5, 10.5, 30.0], "elements": "O O O O O Si O Si O O O O Si O Si O Si O Si O O O O Si O Si Si Si O Si O O O Si O Si Si O Si Si O O Si O O Si O Si O O O O O O O Si Si O O O O Si O O O O O O Si O O Si O Hf O O O O Hf Hf O O Hf O O Hf O O Hf O Hf O O O O O Hf O Hf O O O O O O O Hf O O O Hf Hf Hf O O Hf O Hf Hf O O O Hf Hf Hf O O O O O O Hf Hf Hf O O Hf O O O O O O Hf O Ta O O O O Gd Ta O Ta Ta O O O O Ta O O O O O Gd O O O Ta", "tags": "00010111010101100110000000010110111000000010110111001100010111111011110112222121121122112121222212112222122121122112121222111122211211121111121211111111111111111111111111", "positions_angstrom": [[1.98, 3.914, 8.092], [7.871, 2.614, 8.209], [5.545, 5.747, 6.713], [3.986, 7.671, 9.717], [4.013, 0.08, 6.133], [10.341, 2.168, 10.434], [5.507, 5.599, 10.564], [0.586, 4.701, 11.696], [9.98, 6.447, 5.332], [6.503, 3.2, 10.319], [4.756, 4.007, 8.481], [5.742, 0.545, 12.018], [0.583, 4.335, 8.821], [7.733, 9.235, 14.158], [3.35, 8.197, 11.165], [0.914, 9.46, 9.071], [7.845, 2.907, 6.594], [0.182, 3.136, 11.678], [2.009, 0.01, 9.679], [8.814, 4.104, 6.073], [8.344, 1.584, 5.759], [6.611, 7.559, 8.39], [1.002, 4.284, 5.678], [5.262, 9.753, 6.749], [1.362, 9.98, 6.557], [8.335, 0.04, 6.281], [10.143, 5.045, 6.172], [1.213, 8.281, 13.331], [5.351, 8.254, 6.126], [8.912, 9.82, 13.185], [7.131, 6.61, 12.412], [2.798, 0.661, 8.385], [9.844, 5.575, 12.256], [6.766, 10.263, 11.038], [5.537, 2.632, 13.664], [9.176, 7.733, 5.97], [5.084, 4.227, 6.912], [10.095, 8.07, 7.267], [2.203, 3.553, 6.503], [0.196, 9.522, 7.622], [6.27, 3.27, 6.344], [4.989, 9.603, 8.336], [5.004, 1.118, 13.317], [9.394, 0.018, 7.536], [6.832, 0.643, 9.683], [5.158, 4.073, 10.068], [2.123, 1.965, 6.198], [5.568, 6.321, 12.033], [10.186, 8.834, 13.012], [4.009, 3.514, 11.097], [6.756, 10.362, 6.62], [8.835, 9.25, 5.352], [4.559, 7.624, 12.151], [6.189, 8.837, 10.578], [10.26, 2.956, 8.994], [2.582, 0.539, 6.786], [6.294, 7.138, 6.843], [3.005, 9.777, 10.752], [7.734, 7.048, 6.162], [9.415, 0.678, 13.927], [8.788, 1.831, 10.618], [8.416, 5.786, 13.106], [1.915, 4.682, 12.651], [1.974, 7.751, 11.945], [1.042, 1.089, 10.424], [10.331, 5.324, 7.774], [4.856, 5.226, 13.043], [0.903, 5.14, 10.176], [7.499, 2.111, 9.673], [4.912, 10.375, 14.363], [3.7, 4.014, 6.095], [5.427, 8.345, 9.248], [7.553, 4.953, 16.481], [1.735, 7.24, 22.898], [5.233, 0.557, 24.426], [-0.015, 0.87, 22.599], [5.232, 3.364, 24.364], [5.203, 2.014, 20.782], [8.736, 1.99, 22.893], [3.788, 3.373, 20.355], [7.533, 1.751, 15.597], [1.733, 0.557, 24.421], [0.86, 4.827, 20.856], [2.98, 3.923, 14.786], [5.237, 8.617, 24.372], [5.236, 7.241, 22.902], [7.29, 7.776, 16.338], [7.025, 1.013, 18.727], [3.486, 9.906, 23.997], [2.634, 9.746, 16.411], [-0.013, 9.908, 23.995], [3.398, 1.613, 13.27], [3.485, 0.871, 22.606], [8.736, 5.804, 24.423], [5.23, 5.803, 24.425], [6.989, 8.649, 22.42], [1.143, 2.669, 18.572], [-0.015, 6.123, 22.604], [9.051, 0.668, 18.926], [0.074, 4.36, 19.198], [1.734, 5.804, 24.419], [3.485, 6.124, 22.603], [1.731, 3.364, 24.358], [6.984, 6.125, 22.61], [3.16, 2.774, 18.558], [3.478, 3.394, 22.408], [-0.018, 4.653, 23.988], [8.904, 6.724, 18.329], [-0.015, 8.644, 22.417], [9.633, 2.441, 17.737], [9.18, 4.583, 17.593], [3.481, 4.654, 23.99], [5.234, 1.989, 22.896], [8.668, 6.878, 20.842], [1.624, 3.687, 16.885], [6.986, 9.907, 24.002], [8.644, 1.933, 20.511], [1.734, 1.989, 22.89], [6.861, 2.778, 19.906], [1.738, 8.615, 24.367], [8.734, 3.365, 24.362], [-0.02, 3.395, 22.405], [5.861, 6.147, 16.581], [3.705, 3.676, 16.744], [2.149, 9.633, 18.295], [0.831, 0.681, 18.81], [6.983, 3.398, 22.41], [6.985, 0.875, 22.612], [8.737, 8.616, 24.375], [1.085, 7.201, 14.512], [5.45, 4.543, 20.205], [6.983, 4.654, 23.994], [6.942, 6.074, 20.151], [4.046, 6.522, 19.356], [6.017, 6.693, 18.497], [8.74, 0.558, 24.423], [7.086, 3.575, 14.975], [2.757, 5.163, 20.18], [5.295, 7.072, 20.819], [9.262, 0.017, 16.877], [0.89, 6.858, 20.453], [3.494, 8.647, 22.416], [7.854, 4.431, 19.267], [8.736, 7.243, 22.903], [8.903, 6.47, 14.445], [3.703, 3.749, 13.034], [3.882, 0.222, 18.765], [4.021, 5.548, 17.503], [3.077, 8.11, 19.028], [5.044, 7.499, 15.258], [9.582, 7.698, 16.141], [9.439, 1.494, 15.688], [9.158, 9.426, 19.787], [6.211, 8.946, 15.309], [5.199, 1.0, 17.769], [8.19, 10.018, 11.756], [3.999, 1.599, 16.228], [2.052, 9.63, 13.789], [5.873, 10.023, 16.797], [9.94, 7.729, 19.536], [7.786, 4.312, 13.323], [5.358, 4.39, 15.641], [0.501, 8.432, 18.046], [9.495, 3.47, 15.438], [1.065, 1.325, 15.397], [0.854, 4.878, 14.982], [10.445, 5.776, 16.68], [5.585, 2.889, 18.014], [1.706, 2.855, 20.641], [2.643, 0.463, 15.001]]}, "run_times": ["melt and quench of 2 cells with the learned potential PET-MAD, 64 runs (170 atoms): 2,797 to 6,468 s each on 4 vCPUs (AMD EPYC, Intel Xeon).", "r²SCAN relaxation in VASP, 127 runs (170 atoms): 1,144 to 11,300 s each on 16 vCPUs (AMD EPYC, Intel Xeon).", "HSE06 single point in VASP, 4 runs (170 atoms): 1,618 to 2,633 s each on 16 vCPUs (AMD EPYC)."]}